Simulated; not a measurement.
{"film": "amorphous InGaZnO₄", "defect": "one added O", "series": "Added O atoms in amorphous InGaZnO₄, from site to site", "method": "Plane-wave PAW DFT in our DFT code, at the one k-point (¼, ¼, ¼) and at the film's own fixed lattice. r²SCAN found the structures, with the middle of a smooth cutoff at 330 eV in the searches and then at 540 eV. HSE06, DD-PBE0 and HISS are single points at those structures, at 510 eV. DD-PBE0 has 1/ε∞ = 0.276 of exact exchange, by the film's calculated ε∞, and HISS is a double range-separated hybrid. An even number of electrons was relaxed without spin, and then tested for a lower magnetic state in r²SCAN, but in the hybrids only at a peroxide's saddles with a narrow gap. \"HSE06, relaxed\" is no single point, but has each structure converged again in HSE06. At each charge DFT relaxed starting structures about the site. Where a first round of those gave a form of the wanted sort, with an even number of electrons, a learned potential proposed more. The lowest form of that sort was taken, which needn't be the lowest in the cell. Where hops were searched, it then settled, step by step, into any lower minimum that it reaches with its charge kept, either over less than 0.2 eV or, if that minimum is no hop away, by a way no higher than its lowest hop. The film wasn't annealed about it. At −2 the added O is an oxide ion like the rest, and is taken to be the one that is left over when all O are matched to the perfect film's sites by the least movement. At 0 two O are bonded, as a peroxide. The first starts lay within about 3.5 Å of the chosen O, and were followed wherever they relaxed to. The charge −1, which has one hole within 4.2 Å of the added O, was searched from their forms. A single hole counts as trapped if two atoms have at least 0.45 of its spin in r²SCAN, by Hirshfeld's moments. r²SCAN tends to spread a hole, and to distort the film too little about it. It may find none where a hybrid would, and the hybrids' single points may bind one too weakly. That, or a missed form, would make the correlation energy U too low. So a hole was also relaxed in HSE06 directly, with the metals pushed back from one O near the defect, and the spin set there. It began from r²SCAN's lowest minimum, or from the form with no hole, and r²SCAN's starts may include its result. In \"HSE06, relaxed\", levels and comparisons between sites take the lower of the two forms, unless that hole went over 4.2 Å away. Where it's over 0.1 eV the lower, those comparisons leave out the other methods' values that involve this charge, as a film's means always do. They leave out those values in every method where HSE06's hole didn't stay at the defect, and r²SCAN's lies over 0.2 eV above one that spread or went elsewhere. A formation energy has the Fermi level at the same method's conduction edge, counts O from ½O₂ at rest, and has Kumagai and Oba's correction for a charge's images. A level (q/q′) is the Fermi level at which those charges' lowest forms tie. Unless they say otherwise, levels are counted from the same method's conduction edge in the perfect cell, with its atoms at rest, so a positive one is in the band. The valence edge is that cell's highest filled level, and a level under it means that the holes would rather be in the band. Two charges' forms may lie at different places, and what is calculated from both then includes the energy of that move. The edges are from a 2×2×2 mesh through Γ. Electrons that spread over more than a quarter of the atoms are the band's, and give no value. Atoms' charges and spins, lengths and harmonic wavenumbers are r²SCAN's, the last with all but the defect's own atoms held. A free energy adds the ideal gases, those atoms' modes and an O₂'s spin states, less the chosen O's three modes for each O of the film that those atoms include or replace, and no other change in the film's vibrations or edges. To see whether the glass itself had relaxed, each of r²SCAN's forms was undone and relaxed, which can miss a gain. A form one hop away wasn't, and may include one. It's the end of a hop that was recorded, and others may end lower. In, Ga and Zn count as bonded to O, F or N within 2.65, 2.35 and 2.5 Å, and to Cl within 0.35 more. Two anions are bonded within 2.1 Å, or 2.3 with Cl. A metal's count of O leaves out an added O₂. Its bond to O is broken or made if it passes that length by 0.15 Å on both sides. Coordinates are in Å from the middle of the defect's anions, or from the O that has most of a lone hole, as are a form's distances to the chosen site and to other forms. The film's change leaves out any atom that is added or taken out, with its bonds.", "film's_making": "The film is modelled by 8 cubic, periodic and stoichiometric cells of 168 atoms, with no surface and no hydrogen of their own. A learned potential cooled each from a melt, at 10 K/ps from 1,900 to 700 K, at no pressure. r²SCAN relaxed the cells to zero pressure, though a cube keeps a shear stress of about 1 GPa, and aged them: it put a vacancy (neutral, and +2) or a proton at each O, or a hydride beside each metal atom, relaxed, undid that and relaxed again, and kept any form that was over 0.04 eV lower with no O–O or metal–metal bond. A wider search can still find lower ones. A sputtered or ALD film isn't made so, and its structure may differ.", "known_errors": "At 30 sites of ten such defects in three compositions, r²SCAN's search was repeated with up to twice the starts and other random shakes. Of their 55 forms, 51 kept their energy within 0.05 eV. The other four differed by 0.3 to 0.5 eV (20 to 35% of r²SCAN's mean gap), two each way, so a search can miss a lower form. In cells four times as large, relaxed again in r²SCAN at the lower cutoff and with no new search, 55 formation energies moved by 0.13 eV, and 39 levels by 0.12 (root mean squares; both about 9% of that gap). Those of charged added O, of two holes and of two trapped electrons moved by up to 0.5. At the same structures, 16 r²SCAN levels differed in VASP by 0.04 eV, and 47 formation energies by 0.08 (root mean squares; 3 and 6% of that gap). From each method's conduction edge, 27 two-electron levels of added O, and of N, F or Cl in an O's place, lay on average 0.60 eV higher in r²SCAN than in the RPA with G₀W₀'s edge, and 0.42 higher in HSE06 (20 and 14% of G₀W₀'s gap). DD-PBE0's and HISS's differed from the RPA's by 2 and 4% of it (root mean squares).", "lab_check": "No energy or level of this defect in an amorphous film was compared with a measurement, so those and their trends with composition are unchecked. We found no sound measured energy of a peroxide of In, Ga or Zn. In crystals, the enthalpies of making Li₂O₂, SrO₂ and BaO₂ from their metals' oxides and O₂ were compared with measured ones, at 298 K and with r²SCAN's harmonic modes. HSE06's were too high by 0.29 eV for each added O (a root mean square; 49% of their size), which misses our bar of 0.2 eV, DD-PBE0's by 49%, HISS's by 41% and r²SCAN's by 27%. HSE06's changes between metals were off by 17% of the measured changes, within our bar of 50%. HSE06's gap of amorphous InGaZnO₄ is 21% under measured ones, and DD-PBE0's and HISS's are 8 to 9% over.", "cell": {"atoms": "In24 Ga24 Zn24 O96", "side_Å": 12.85, "film's_density_g/cm³": 5.84}, "site": "cell 7, site 117, an O that was chosen at random, apart from its cell's others", "cell's_gap_eV": {"r²SCAN": 1.25, "HSE06": 2.35, "DD-PBE0": 3.3, "HISS": 3.25, "HSE06, relaxed": 2.42}, "calculated_static_permittivity_in_the_correction": 13.1, "charges": [{"charge": "0", "starting_structures": "42", "it_is": "a peroxide ion", "bonds": ["O–O at 1.529 Å"], "its_anions": [{"atom": "O", "its_metals_(and_how_many_O_each_has)": "Zn at 2.05 Å (5 O), Ga at 2.07 Å (5 O)", "Bader_charge_e": -0.69}, {"atom": "O", "its_metals_(and_how_many_O_each_has)": "Ga at 1.95 Å (5 O), Zn at 2.10 Å (4 O), In at 2.28 Å (6 O)", "Bader_charge_e": -0.77}], "from_the_chosen_site_Å": 0.56, "film's_change": {"furthest_move": "In by 0.29 Å"}, "atoms_within_3.5_Å_xyz": "O -0.47 -0.60 0.07; O 0.47 0.60 -0.07; Ga 0.18 0.29 1.83; Zn -0.12 -2.01 -1.37; Zn 2.31 0.17 -0.99; In -0.57 2.39 -1.02; O 1.82 -1.66 -1.62; O -1.44 0.96 2.41; O 0.64 -1.35 2.58; O -2.54 1.57 -0.49; O -1.27 -1.07 -2.65; O 1.45 1.41 2.50; O 0.09 1.70 -2.80; In -2.92 -0.26 -1.60; Ga -0.11 -2.92 1.70", "its_own_atoms'_wavenumbers_cm⁻¹": [811, 434, 401, 354, 246, 188], "formation_energy_eV": {"r²SCAN": 0.9, "HSE06": 1.12, "DD-PBE0": 1.11, "HISS": 1.09, "HSE06, relaxed": 1.12}, "to_add_for_a_free_energy_eV": {"against": "0.2 bar of O₂"}}, {"charge": "−1", "starting_structures": "9, of which 5 spread the hole over many atoms and 2 trapped their charge on other atoms", "its_anions": [{"atom": "O", "its_metals_(and_how_many_O_each_has)": "Zn at 1.90 Å (4 O), Ga at 1.96 Å (6 O), In at 2.63 Å (6 O)", "Bader_charge_e": -0.94, "spin": 0.6}], "atoms_with_at_least_0.1_of_the_hole's_spin": [{"atom": "O", "its_metals_(and_how_many_O_each_has)": "Zn at 1.90 Å (4 O), Ga at 1.96 Å (6 O), In at 2.63 Å (6 O)", "Bader_charge_e": -0.94, "spin": 0.6, "is_the_defect's_own_atom": true}, {"atom": "O", "its_metals_(and_how_many_O_each_has)": "In at 2.09 Å (6 O), In at 2.10 Å (5 O), Ga at 2.11 Å (6 O), Zn at 2.30 Å (5 O)", "Bader_charge_e": -1.14, "spin": 0.27, "from_the_first_Å": 2.31, "is_the_defect's_own_atom": false}], "from_the_chosen_site_Å": 2.58, "film's_change": {"furthest_move": "O by 0.99 Å", "move_over_0.5_Å": "1 O", "bonds_broken": "1 Zn–O", "bonds_made": "1 Zn–O"}, "atoms_within_3.5_Å_xyz": "O 0.00 0.00 0.00; Zn 0.88 -0.03 -1.68; Ga 0.72 -1.05 1.49; O -0.62 -2.20 0.33; In -2.32 -1.03 0.65; O -1.02 -0.57 2.37; O 1.38 2.36 -0.22; O 1.49 0.52 2.41; Ga 1.14 2.17 1.58; O 2.29 -1.71 0.64; O -0.41 0.83 -2.85; O -2.90 0.90 0.04; In -2.08 1.55 -1.76; O 0.68 -1.83 -2.59; O 2.79 0.19 -1.82", "formation_energy_eV": {"r²SCAN": -0.17, "HSE06": 0.03, "DD-PBE0": -0.4, "HISS": -0.5, "HSE06, relaxed": -0.02}, "of_which_the_images'_correction_in_r²SCAN_eV": 0.12, "the_hole_as_it_relaxed_in_HSE06_directly,_with_that_method's_lengths_and_spins": {"its_anions": [{"atom": "O", "its_metals_(and_how_many_O_each_has)": "Zn at 1.91 Å (4 O), Ga at 1.97 Å (6 O), In at 2.64 Å (6 O)", "spin": 0.68}], "atoms_with_at_least_0.1_of_the_hole's_spin": [{"atom": "O", "its_metals_(and_how_many_O_each_has)": "Zn at 1.91 Å (4 O), Ga at 1.97 Å (6 O), In at 2.64 Å (6 O)", "spin": 0.68, "is_the_defect's_own_atom": true}, {"atom": "O", "its_metals_(and_how_many_O_each_has)": "In at 2.07 Å (6 O), In at 2.09 Å (5 O), Ga at 2.11 Å (6 O), Zn at 2.44 Å (5 O)", "spin": 0.25, "from_the_first_Å": 2.27, "is_the_defect's_own_atom": false}], "from_the_chosen_site_Å": 2.54, "from_the_other_charges'_forms_Å": {"0": 2.0, "−2": 0.6}, "film's_change": {"furthest_move": "O by 0.90 Å", "move_over_0.5_Å": "1 O", "bonds_broken": "1 Zn–O"}, "formation_energy_eV": {"HSE06, relaxed": -0.02}}}, {"charge": "−2", "starting_structures": "39", "it_is": "an oxide ion", "its_anions": [{"atom": "O", "its_metals_(and_how_many_O_each_has)": "Zn at 1.90 Å (4 O), Ga at 1.91 Å (6 O), Ga at 1.97 Å (5 O)", "Bader_charge_e": -1.31}], "from_the_chosen_site_Å": 2.08, "film's_change": {"furthest_move": "O by 0.94 Å", "move_over_0.5_Å": "2 O", "bonds_broken": "1 In–O and 1 Zn–O", "bonds_made": "1 Zn–O"}, "atoms_within_3.5_Å_xyz": "O 0.00 0.00 0.00; Zn 0.49 -0.38 -1.79; Ga 0.31 -1.46 1.18; Ga 0.70 1.49 1.08; O 1.00 0.01 2.33; O 1.26 2.29 -0.49; O -1.47 -1.05 2.10; O -0.98 -2.59 0.05; O 1.94 -2.15 0.38; O -0.88 2.32 1.83; In -2.73 -1.54 0.38; O -0.76 0.39 -3.07; O 2.43 -0.22 -2.10; O -3.21 0.43 -0.23; In -2.45 1.12 -2.04", "its_own_atoms'_wavenumbers_cm⁻¹": [608, 507, 305], "formation_energy_eV": {"r²SCAN": -1.02, "HSE06": -1.16, "DD-PBE0": -1.98, "HISS": -2.05, "HSE06, relaxed": -1.25}, "of_which_the_images'_correction_in_r²SCAN_eV": 0.48, "to_add_for_a_free_energy_eV": {"against": "0.2 bar of O₂", "100 °C": 0.4}}], "between_the_charges'_forms_in_r²SCAN_Å": {"0 and −1": 2.0, "0 and −2": 1.6, "−1 and −2": 0.6}, "levels_from_the_conduction_edge_eV": {"(0/−2)": {"r²SCAN": -0.96, "HSE06": -1.14, "DD-PBE0": -1.55, "HISS": -1.57, "HSE06, relaxed": -1.18}, "(0/−1)": {"r²SCAN": -1.07, "HSE06": -1.1, "DD-PBE0": -1.51, "HISS": -1.58, "HSE06, relaxed": -1.14}, "(−1/−2)": {"r²SCAN": -0.85, "HSE06": -1.19, "DD-PBE0": -1.58, "HISS": -1.55, "HSE06, relaxed": -1.23}}, "those_levels_over_the_valence_edge_eV": {"(0/−2)": {"r²SCAN": 0.29, "HSE06": 1.21, "DD-PBE0": 1.75, "HISS": 1.69, "HSE06, relaxed": 1.24}, "(0/−1)": {"r²SCAN": 0.18, "HSE06": 1.26, "DD-PBE0": 1.79, "HISS": 1.67, "HSE06, relaxed": 1.29}, "(−1/−2)": {"r²SCAN": 0.39, "HSE06": 1.17, "DD-PBE0": 1.71, "HISS": 1.7, "HSE06, relaxed": 1.19}}, "correlation_energy_U,_the_second_electron's_level_less_the_first's_eV": {"r²SCAN": 0.22, "HSE06": -0.09, "DD-PBE0": -0.07, "HISS": 0.03, "HSE06, relaxed": -0.09}, "stablest_of_these_charges_at_the_conduction_edge,_before_any_hop": {"r²SCAN": "−2", "HSE06": "−2", "DD-PBE0": "−2", "HISS": "−2", "HSE06, relaxed": "−2"}, "those_methods_agree_on_it": true, "note_on_the_runs": "A run of rough relaxations has up to four, with the time of all and the steps of the longest.", "run_times": ["rough r²SCAN relaxations of a search, in our DFT code, 34 runs (168 to 169 atoms): 118 to 1,463 s each on 4 vCPUs (AMD EPYC, Intel Xeon).", "relaxations with a learned potential, and not DFT, 2 runs (169 atoms): 7 s each on one shared H100.", "r²SCAN relaxation and single point, in our DFT code, 3 runs (169 atoms): 204 to 1,541 s each on 8 vCPUs (AMD EPYC, Intel Xeon).", "single points in HSE06, DD-PBE0, HISS, with the search for lower states, in our DFT code, 3 runs (169 atoms): 50 to 111 s each on one H100.", "HSE06 relaxation and single point, in our DFT code, 4 runs (169 atoms): 25 to 48 s each on one H100.", "r²SCAN force constants by finite differences, in our DFT code, 3 runs (168 to 169 atoms): 245 to 410 s each on 8 vCPUs (AMD EPYC).", "the molecule O₂ in each method, in our DFT code (2 atoms): 231 s on 8 vCPUs (AMD EPYC).", "rough r²SCAN relaxations of a search, in our DFT code (168 atoms): 43 s on 8 vCPUs (AMD EPYC).", "r²SCAN relaxation and single point, in our DFT code (168 atoms): 13 s on one H200.", "single points in HSE06, DD-PBE0, HISS, with the search for lower states, in our DFT code (168 atoms): 38 s on one H200.", "HSE06 relaxation and single point, in our DFT code (168 atoms): 26 s on one H200.", "single points in r²SCAN, HSE06, DD-PBE0, HISS, with the search for lower states, in our DFT code (168 atoms): 134 s on one H200.", "single points in HSE06, with the search for lower states, in our DFT code (168 atoms): 43 s on one H200."]}